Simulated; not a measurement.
{"formula": "BaCr(PO4)2", "space_group": "P-3", "property": "magnetocrystalline anisotropy and orbital moments", "method": {"name": "r²SCAN with spin–orbit coupling, in the projected form, by second variation", "program": "dft", "known_error": "Our tests hardly cover such a crystal, and so don't give its error. r²SCAN has no unique form for spins that can tilt. On 60 random magnets with small cells, in the DFT code but with older PAW data and coarser k-meshes, the spin–orbit part in its multicollinear form, which we trust less, differed from the projected form's by a median of 21%, and had the other sign for 6. In the projected form, second variation came within 10% of self-consistent runs for 56 of the 58 of those that had both."}, "notes": ["These values belong to the calculated collinear order, which may well not be the real one, and another order would have others.", "The anisotropy is for 0 K, and includes the dipolar energy. We haven't tested the orbital moments against measurements.", "The remaining notes are on the crystal's structure and ground state.", "r²SCAN+U can choose the wrong magnetic order, or give one to a crystal that really has none."], "caution": "Some of these results are doubtful; see the notes after them.", "structure": {"cell": {"a": 4.84, "c": 7.595}, "sites": [["Ba", "1a", 0, 0, 0], ["Cr", "1b", 0, 0, 0.5], ["P", "2d", "1/3", "2/3", 0.2868], ["O", "2d", "1/3", "2/3", 0.087], ["O", "6g", 0.0607, 0.3406, 0.3506]], "relaxed_in": "r²SCAN+U (U = 1 eV on Cr)", "starting_structure": "a calculated one from the Alexandria database"}, "values": {"anisotropy_constant_MJ_per_m3": -0.27, "anisotropy_energy_meV_per_magnetic_atom": -0.26, "easy_plane_at_right_angles_to": "c", "direction_is_clear_of_the_known_error": null, "spin_magnetisation_T": 0.15, "orbital_moments_μB": {"spins along c": {"Cr": -0.022}, "spins along a": {"Cr": -0.037}}}, "ground_state": {"method": "r²SCAN+U", "program": "dft", "energy_above_hull_meV_per_atom": 16, "magnetic_order": "ferromagnetic", "kind_of_order_is_decided_in_this_method": false}, "notes_on_the_results": {"notes": ["These values may be far off, even in sign, since it is an insulator whose Cr has 2 of one spin's d orbitals, and none of the other's, over 80% full.", "Spin–orbit coupling is added to the collinear state by second variation. In r²SCAN the spin moments within atomic spheres are Cr 1.73 μB. This calculation leaves out the U, so its moments and gap differ from the ground state's. Without spin–orbit coupling, and on a rough k-mesh, the gap is about 0.3 eV.", "The spins come out lying in the plane at right angles to c. Along c they cost 0.261 meV per magnetic atom more, so K = −0.271 MJ/m³. In our tests on insulators semilocal functionals have missed by as much as this K, so which direction is easiest is in some doubt.", "In meV per magnetic atom, the energy along a less that along c is made of −0.253 from spin–orbit coupling in second variation and −0.008 from the dipolar fields between the atoms (without a sample's shape). Half the change in each element's spin–orbit energy is Ba +0.008, Cr −0.245, P +0.001, O −0.016. That splits what two elements cause together equally between them, and would add up to the first part if second order were exact.", "Orbital moments are means over a site's atoms, projected on orthogonalised (Löwdin) atomic orbitals, in second variation, and positive where parallel to the atom's spin.", "The anisotropy field 2|K|/M would be 4.5 T, but no field, magnetic hardness or energy product is given as a value where μ₀M is under 0.2 T.", "The dipolar part is summed over the spin density of the run without spin–orbit coupling. It leaves out each atom's field on itself, taking an atom to be all the points that lie nearest to it. With touching spheres as the atoms, it would be −0.012 meV per magnetic atom, in place of −0.008.", "In its projected form, r²SCAN sees the spin density only along the direction that is being tested, so a tilt of the spins away from that direction has no exchange field.", "The finest k-mesh has 1,152 points, with a smearing of 0.05 eV. The directions are compared by their free energies at that smearing. The PAW data and the cutoff, of 594 eV, are the defaults of the DFT code.", "The remaining notes are on the crystal's structure and ground state.", "Another structure of this formula, one from OQMD in space group C2/m, lies 9 meV per atom below the crystal.", "The magnetic order is undecided, since the lowest states are too close to rank with confidence.", "In our tests on oxides of tetravalent or pentavalent Cr, so narrow a gap in r²SCAN with a U was typically a quarter of HSE06's. So it may be several times too narrow, though the only one that we could set against measurement was too wide."]}, "run_times": {"this_property": ["r²SCAN single point (12 atoms, 144 k-points, spin-polarised): 14 s on 4 vCPUs (Intel Xeon).", "NumPy and SciPy, dipolar sum over the spin density: 5 s on 4 vCPUs (Intel Xeon).", "r²SCAN single point with force-theorem magnetic anisotropy, continued from the converged state (12 atoms, 144 k-points, 1,152-point k-mesh for the non-self-consistent bands, spin-polarised): 1.7 min on 4 vCPUs (Intel Xeon).", "Together these used 8.1 vCPU-minutes."]}}